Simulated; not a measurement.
{"formula": "Li4Tb3DyTe8", "space_group": "R-3m", "property": "refractive index and optical absorption", "method": {"name": "r²SCAN+rVV10 by independent particles, moved to HSE06's gap, without excitons, local fields, phonons or spin–orbit coupling", "program": "our DFT code", "known_error": "We have no test with 4f electrons held in the core, and in our tests on 54 other crystals with direct gaps over 1.2 eV, it missed the refractive index measured below the gap by 3% on average."}, "notes": ["If p, d or f levels of Te form a band edge, spin–orbit coupling mixes them, which can brighten a weak or forbidden transition, though not one that parity forbids. The 4f electrons of Tb and Dy are held in the core, so every transition from or to them is missing, and the real crystal can absorb light below these onsets.", "Spin–orbit coupling, which is left out, narrows the band gap by an estimated 0.28 eV, and may move the onsets by as much.", "The onsets share the error of HSE06's gap. In our tests on six semiconductors with 4f electrons in the core, HSE06's gap was narrower than the measured one, mostly an edge of absorption, by 0.35 eV on average and by up to 0.6.", "The remaining notes are on the crystal's structure and ground state.", "Tb and Dy are calculated as trivalent, with their 4f electrons held in the core, so those moments and levels are left out. Their PAW files are pslibrary's, regenerated with an added f projector that was set by agreement with VASP.", "Without spin–orbit coupling, a narrow gap in r²SCAN+rVV10 of a compound of Sb, Te, Hg or Tl can be too wide as well as too narrow.", "With spin–orbit coupling a gap in r²SCAN+rVV10 is usually too narrow, so it needn't be nearer the real one than the gap without.", "The ground state's values with spin–orbit coupling are our DFT code's without it, plus the changes that VASP finds in r²SCAN, since our DFT code can't add it with our PAW files that hold 4f electrons in the core."], "caution": "The crystal's structure or ground state is in some doubt; see the notes after the results.", "values": {"refractive_index_at_long_wavelengths": 2.78, "electronic_permittivity": 7.75, "refractive_index_at_589_nm": 3.19, "refractive_index_at_589_nm_by_polarisation": {"across c": 3.28, "along c": 3.01}, "birefringence_at_long_wavelengths": 0.135, "birefringence_at_589_nm": 0.271, "abbe_number": null, "onset_of_direct_absorption_at_1_per_μm_eV": 2.75, "onset_above_band_gap_eV": 1.26, "onset_of_direct_absorption_at_10_per_μm_eV": 2.82, "direct_absorption_at_589_nm_per_μm": 0, "efficiency_of_an_ideal_solar_cell_0.5_μm_thick_by_direct_absorption_percent": 3.8}, "structure": {"cell": {"a": 8.655, "c": 21.048}, "sites": [["Li", "3a", 0, 0, 0], ["Li", "9e", 0.5, 0, 0], ["Tb", "9d", 0.5, 0, 0.5], ["Dy", "3b", 0, 0, 0.5], ["Te", "6c", 0, 0, 0.252], ["Te", "18h", 0.1662, 0.8338, 0.5851]], "relaxed_in": "r²SCAN+rVV10", "starting_structure": "a calculated one from the Alexandria database"}, "ground_state": {"method": "r²SCAN+rVV10", "program": "our DFT code", "energy_above_hull_meV_per_atom": 0, "magnetic_order_without_4f_moments": "none"}, "notes_on_the_results": {"notes": ["Every transition is moved up by 0.32 eV, which makes the least direct gap 1.49 eV, as in HSE06. That is also its band gap. The calculated cell is nearly 4 copies of a smaller one, whose bands it folds together, so the least direct gap here may be an indirect gap of that smaller cell.", "The transition across r²SCAN+rVV10's least direct gap, at Γ in this cell's folded zone, is forbidden or nearly so: its Kane energy 2|p|²/m is under 0.01 eV. The first transition at that point whose mean Kane energy is 1 eV or more lies 1.28 eV higher.", "Direct absorption that is under 1 per μm, but can still matter in a thick piece, begins at the least direct gap of 1.49 eV.", "The polarisations' onsets lie close together: their spread, from where one reaches 1 per μm to where all do, is 0.02 eV.", "Up to 8 eV, the mean ε₂, smoothed by 0.1 eV, has peaks of 18 at 3.0 eV and 13 at 5.7 eV.", "The mean index rises by 0.5735 from 656 to 486 nm, for an Abbe number of 3.8, which doesn't count, since the crystal absorbs at or near those wavelengths.", "Sunlight (AM1.5G) offers 29.2 mA/cm² above the band gap of 1.49 eV, of which a film 500 nm thick on a mirror, with no reflection at its front, absorbs 3.7. With only the radiative loss of a perfect absorber with that gap, a film's efficiency would be 3.8%.", "The remaining notes are on the crystal's structure and ground state.", "The ground state's band edges weren't searched for again with spin–orbit coupling, so its gap with that may be too wide."]}, "run_times": {"this_property": ["Our DFT code, HSE06 single point (16 atoms, 50 k-points): 2.6 min on 16 vCPUs (Intel Xeon).", "Our DFT code, r²SCAN+rVV10 single point with independent-particle optics (16 atoms, 50 k-points, 193 bands, k·p interpolation between the k-points): 2.5 min on 4 vCPUs (Intel Xeon).", "Our DFT code, r²SCAN+rVV10 single point with independent-particle optics (16 atoms, 50 k-points, 1 k-point for the optics, 46 empty bands): 71 s on 4 vCPUs (Intel Xeon).", "Together these used 57 vCPU-minutes."]}}